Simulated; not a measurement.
{"formula": "YbPdSb", "space_group": "F-43m", "property": "magnetic ground state among collinear orders", "method": {"name": "r²SCAN", "program": "dft", "known_error": "On compounds of Ce, Yb and the actinides in our tests, it told rightly whether a magnet has a net moment or is an antiferromagnet in 29 of 41, and gave moments to 30 of 43 that have no magnetic order."}, "notes": ["The moments are spins alone, and a site's is that within a sphere whose radius is about 0.4 of its atom's shortest bond.", "The values with spin–orbit coupling rest on a further run, with no atom moved and the spins started along c. All the others leave it out.", "A real form can lie above another if it is made at high pressure or temperature. DFT can also misrank two forms, as r²SCAN puts rutile above anatase, and hcp Co above bcc.", "r²SCAN binds trivalent Yb too weakly, by about 0.6 eV for each Yb atom beyond its usual error, and divalent YbCl₂ by 0.4, in our tests against measurement. It also puts Yb's filled 4f levels too high, which narrows the gap of a compound of divalent Yb or closes it.", "r²SCAN can give a metal moments that are too large, or that the real one lacks, and can choose the wrong order."], "caution": "Some of these results are doubtful; see the notes after them.", "structure": {"cell": {"a": 6.57}, "sites": [["Yb", "4a", 0, 0, 0], ["Pd", "4c", 0.25, 0.25, 0.25], ["Sb", "4b", 0.5, 0.5, 0.5]], "relaxed_in": "r²SCAN", "starting_structure": "a measured one from the Crystallography Open Database"}, "values": {"magnetic_order": "ferromagnetic", "kind_of_order_is_decided_in_this_method": true, "net_moment_μB_per_formula_unit": 0.47, "magnetisation_T": 0.077, "site_moments_μB": {"Yb": 0.46}, "spin_polarisation_at_fermi_level_percent": -82, "with_spin_orbit": {"sizes_of_spin_moments_μB": {"Yb": 0.3}, "net_spin_moment_μB_per_formula_unit": 0.32}, "without_it_on_the_same_k_points": {"sizes_of_spin_moments_μB": {"Yb": 0.47}, "net_spin_moment_μB_per_formula_unit": 0.49}, "list_of_orders": [{"order": "spins opposed in 2/3 of the Yb–Yb pairs at 4.65 Å and none at 6.57 Å", "energy_meV_per_magnetic_atom": -0.7}, {"order": "parallel spins", "energy_meV_per_magnetic_atom": 0}, {"order": "spins opposed in half of the Yb–Yb pairs at 4.65 Å and all at 6.57 Å", "energy_meV_per_magnetic_atom": 1.4}, {"order": "spins opposed in 2/3 of the Yb–Yb pairs at 4.65 Å and 1/3 at 6.57 Å", "energy_meV_per_magnetic_atom": 10.9}]}, "measured": ["Measured: ordered moment 1.3 μB (for Yb, ordered state below about 1 K)."], "ground_state": {"method": "r²SCAN", "program": "dft", "energy_above_hull_meV_per_atom": 29}, "notes_on_the_results": {"notes": ["By their coarse meshes of k-points, the list's energies can be several meV off.", "The polarisation is averaged over about 0.1 eV, and is negative since it favours the minority spin.", "Its volume ends 5% larger than in the measured structure from which it began, which is beyond the usual error.", "The crystal lies 29 meV per atom above another structure of this formula, one from the Materials Project in space group Pnma.", "This is the lowest state found from five collinear starts. The list's distances and energies, per Yb, are from rougher runs with fewer k-points, on the structure relaxed from parallel spins. With the full k-points, and relaxed only where that promised a gain, the best other state lies 7.7 meV per Yb higher. The list leaves out the state without moments, which lies at +54.", "Spin–orbit coupling takes the ground state's density of states at the Fermi level from 2.14 to 3.67 per eV per atom. So large a change may come from a sharp peak, and is then unreliable."]}}